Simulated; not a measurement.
{"compound": "Cd(C8H18O4)(hfac)2", "formula": "C18H20CdF12O8", "g_per_mol": 704.7, "ligands_with_charges_guessed_from_their_bond_lengths": {"C8H18O4": "COCCOCCOCCOC, bound by 4 O", "hfac": "FC(F)(F)C(=O)C=C([O-])C(F)(F)F, bound by 2 O"}, "crystal": "The start is a measured structure (at 293 K, 2002, doi:10.1021/cm021183m; COD 4000209). As it's used here, it's in Pna2_1 and is made of molecules, with 4 C18H20CdF12O8 in a primitive cell.", "method": "Plane-wave PAW DFT in VASP 6.6.1, at 520 eV, without spin–orbit coupling. rev-vdW-DF2 relaxed the crystal, with its cell and in its starting symmetry unless a mode at Γ proved clearly unstable, and the free molecule. r²SCAN-D4, r²SCAN+rVV10 and, in all but the dearest crystals, PBE0-D4 are single points on those structures. The compound is taken to stay this crystal and to evaporate whole: melting, other crystal forms, the loss of a ligand and decomposition weren't calculated, so a value doesn't show that it can be sublimed. Each molecule is in a cube that keeps it over 9 Å from its images, with a dipole correction. The crystal's k-mesh is 2×1×1 for its energies, in a primitive cell of 11.7×14.3×15.4 Å, and repeats over at least 10.5 Å for its relaxation. PBE0's exact exchange is cut off at 7 Å in both phases. No larger or smaller molecule was tried in the vapour. Every method shares rev-vdW-DF2's harmonic vibrations. The crystal has no thermal expansion or disorder, which overstates the entropy of sublimation and the pressure. The gas is ideal, with one conformer and any mirror image. Above its melting point the real pressure is the liquid's, which is lower. The vibrations come from finite differences, of 0.007 Å in the gas and 0.007 Å in the crystal, in a cell of 236 atoms at one k-point, with Phonopy and no dipole–dipole correction. Imaginary modes count as real, and none as under 8 cm⁻¹. By our own approximation, each group that can turn has a weak further spring, so that its entropy tends to a free rotor's and doesn't grow without limit.", "known_errors": ["In a check against measurements, rev-vdW-DF2 met our marks for enthalpies and temperatures, but missed our mark for changes between like compounds. They're mostly halides, carbonyls, cyclopentadienyls and β-diketonates, with no amide or alkoxide. Some vibrations, single points and gases' shapes were redone after its first scores.", "On 69 measured crystals the enthalpy's mean error was 13% in rev-vdW-DF2, 13% in r²SCAN-D4, 19% in r²SCAN+rVV10 and 11% in PBE0-D4, with biases of +8%, +3%, +17% and +3%. Part of that is the measurements', as two of one compound differ by 13% on average, in the 39 that have several. In rev-vdW-DF2 the change between 92 like pairs was off by 14 kJ/mol (81% of its mean size), with the right sign in 40 of the 53 changes of 10 kJ/mol or more.", "On 29, the kelvins at which a measured pressure is reached were off by 8%, 12%, 8% and 12%, in that order of methods, and the pressures by a mean 1.0, 1.6, 1.0 and 1.7 powers of ten. For the 16 metal-organics, hypothetical packings included, log10 of the calculated pressure over the measured one averaged +1.2, +1.9, +0.1 and +2.4, and 9 M(acac)3's entropies of sublimation were 12 to 20% too high, which r²SCAN+rVV10's high enthalpies offset.", "Hypothetical packings were off by 24% in 25 enthalpies and 15% in 6 temperatures, in rev-vdW-DF2. The worst temperature, ZrBr4's, was off by -44%.", "A second DFT program, our DFT code, repeated 44 early crystals' static energies on the same structures. It differed by a mean 1.5% in r²SCAN+rVV10, but was always lower in rev-vdW-DF2: by 4 to 7% for compounds with carbon, and by up to 18% for halides.", "In small crystals, 680 eV (six tested) or finer grids (five) moved the static energies by 0.6% at most. Another 3 Å on the least vacuum and the mesh's least repeat (eleven) moved them by up to 0.3%, or 2% in SbI3. A larger cell for the vibrations moved six crystals' entropies by up to 1.6%, and their lowest optical modes by up to 7%, but in 39 whose first cell had forces of over 0.04 eV/Å it moved the entropy by up to 6%, and in 17 of those a low mode by 10 to 58%. ", "For a random 30 early molecules of over 35 atoms, a longer search of the gas's shapes, from another seed, gained at most 0.6 kJ/mol (0.3% of the static energy). "], "spin": {"net_unpaired_electrons": "0", "about": "No other spin of the crystal's own molecule was calculated."}, "sublimation": [{"change": "Cd(C8H18O4)(hfac)2, crystal → Cd(C8H18O4)(hfac)2, gas", "static_energy_kJ_per_mol": {"rev-vdW-DF2": 135.0, "r²SCAN-D4": 129.2, "r²SCAN+rVV10": 156.5, "PBE0-D4": 112.9, "range": "43.6 kJ/mol, 33% of their mean size"}, "enthalpy_at_298_K_kJ_per_mol": {"rev-vdW-DF2": 129.3, "r²SCAN-D4": 123.5, "r²SCAN+rVV10": 150.8, "PBE0-D4": 107.3, "range": "43.5 kJ/mol, 34% of their mean size"}, "entropy_at_298_K_and_1_bar_J_per_mol_K": 268, "zero_point_change_kJ_per_mol": -4.0}], "vapour_pressure_over_the_crystal": {"°C": [25, 75, 125, 175], "log10_Pa": {"r²SCAN-D4": [-2.6, 0.5, 2.8, 4.5], "r²SCAN+rVV10": [-7.4, -0.8, 1.4], "PBE0-D4": [0.2, 2.9, 4.9, 6.4]}, "K_at_which_it_is_133_Pa_(1_Torr)": {"rev-vdW-DF2": 401, "r²SCAN-D4": 383, "r²SCAN+rVV10": 469, "PBE0-D4": 332, "range": "137 K, 35% of their mean size"}}, "parts_of_the_first_static_energy_kJ_per_mol": {"parting_the_rigid_molecules_in_rev-vdW-DF2": 146.6, "their_relaxing_in_the_gas_in_rev-vdW-DF2": -11.6, "the_D4_term_of_r²SCAN-D4": 74.9, "the_D4_term_of_PBE0-D4": 115.7}, "in_rev-vdW-DF2": {"mean_bonds_Å": {"measured": {"Cd–O": 2.419}, "relaxed_crystal": {"Cd–O": 2.451}, "gas": {"Cd–O": 2.449}}, "crystal": {"density_g_per_cm3": 1.81, "short_contacts_between_molecules_Å": {"F···H": 2.45, "H···H": 2.24, "F···F": 2.78}, "lowest_optical_modes_at_Γ_cm-1": "9 10 14 14 15 17 18 20 20 21 21 22", "space_group": "Pna2_1", "hall_symbol": "P 2c -2n", "cell_Å_and_degrees": [15.412, 11.713, 14.329, 90.0, 90.0, 90.0], "fractional_sites": "Cd 0.4637 0.8001 0.2665; F 0.6793 0.0993 0.3210; F 0.5863 0.2408 0.3312; F 0.6313 0.1829 0.1936; F 0.2501 0.0979 0.1662; F 0.3001 0.2303 0.2603; F 0.2294 0.0836 0.3178; F 0.3056 0.4173 0.0946; F 0.4078 0.5173 0.0261; F 0.2754 0.5853 0.0346; F 0.3614 0.3815 0.4131; F 0.2764 0.5167 0.4680; F 0.4152 0.5175 0.5010; O 0.4789 0.8780 0.0915; O 0.4608 0.8836 0.4392; O 0.5569 0.9558 0.2695; O 0.3586 0.9385 0.2570; O 0.3775 0.6912 0.1649; O 0.3938 0.6731 0.3647; O 0.5750 0.6990 0.1751; O 0.5875 0.7321 0.3676; C 0.4495 0.1064 0.2691; C 0.3589 0.5218 0.2574; C 0.5331 0.0584 0.2736; C 0.3720 0.0451 0.2599; C 0.3603 0.5867 0.1750; C 0.3732 0.5714 0.3452; C 0.4026 0.8996 0.0369; C 0.3780 0.9005 0.4828; C 0.6082 0.1461 0.2808; C 0.2878 0.1158 0.2513; C 0.3370 0.5255 0.0825; C 0.3573 0.4957 0.4321; C 0.5392 0.8085 0.0409; C 0.5175 0.8186 0.4984; C 0.6115 0.7747 0.1058; C 0.6026 0.8014 0.4488; C 0.6393 0.6415 0.2314; C 0.6652 0.7131 0.3145; H 0.4449 0.1991 0.2731; H 0.3413 0.4321 0.2537; H 0.3587 0.9517 0.0795; H 0.3700 0.8189 0.0184; H 0.4206 0.9465 0.9730; H 0.3471 0.8177 0.4986; H 0.3375 0.9486 0.4337; H 0.3860 0.9495 0.5481; H 0.5060 0.7314 0.0142; H 0.5657 0.8568 0.9807; H 0.4870 0.7353 0.5147; H 0.5287 0.8656 0.5644; H 0.6402 0.8505 0.1398; H 0.6626 0.7290 0.0668; H 0.6310 0.8837 0.4269; H 0.6487 0.7574 0.4957; H 0.6966 0.6204 0.1887; H 0.6083 0.5619 0.2551; H 0.6934 0.7962 0.2931; H 0.7136 0.6669 0.3570"}, "gas": {"Cd(C8H18O4)(hfac)2": {"search": "The learned potential OrbMol-v2 relaxed 40 shaken starts, with any groups turned, and no other isomer tried. DFT relaxed the shape that it has in the crystal's start, and the potential's lowest. They ended within 0.3 kJ/mol.", "ligand_atoms_at_bonding_distance": "Cd has 8 O", "dipole_D": 5.54, "symmetry_within_0.3_Å": {"symmetry_number": 1, "is_chiral": true}, "lowest_modes_cm-1": "11 13 16 18 20 21 23 29 43 50 66 69", "structure_Å": "Cd -0.093 -0.023 -0.011; F 1.008 -4.277 2.360; F 3.135 -3.811 2.657; F 2.381 -4.256 0.644; F 3.845 1.950 2.297; F 3.909 0.474 3.921; F 2.276 1.936 3.839; F -1.196 3.291 -4.422; F 0.130 1.543 -4.524; F 0.831 3.402 -3.585; F -4.814 2.518 -1.626; F -4.379 2.599 0.525; F -4.749 0.664 -0.451; O 2.244 -0.358 -1.264; O -1.193 -0.381 2.351; O 0.809 -2.010 0.703; O 1.411 0.859 1.450; O 0.188 1.606 -1.641; O -2.044 1.175 0.115; O -0.283 -1.292 -2.185; O -1.980 -1.784 0.014; C 2.426 -1.170 2.288; C -2.114 2.143 -2.083; C 1.728 -2.143 1.559; C 2.211 0.213 2.183; C -0.738 2.068 -2.361; C -2.644 1.711 -0.860; C 3.168 0.738 -1.318; C -1.341 0.803 3.149; C 2.082 -3.626 1.817; C 3.073 1.138 3.075; C -0.251 2.594 -3.732; C -4.158 1.887 -0.614; C 2.049 -0.937 -2.554; C -2.426 -1.100 2.254; C 0.957 -1.974 -2.471; C -2.235 -2.280 1.336; C -1.449 -2.129 -2.257; C -1.734 -2.819 -0.941; H 3.184 -1.511 2.988; H -2.778 2.587 -2.819; H 3.228 1.161 -0.309; H 2.808 1.512 -2.015; H 4.163 0.378 -1.634; H -2.114 1.462 2.718; H -0.374 1.318 3.146; H -1.617 0.529 4.183; H 1.769 -0.151 -3.281; H 2.985 -1.422 -2.898; H -3.216 -0.433 1.859; H -2.729 -1.462 3.256; H 1.180 -2.715 -1.684; H 0.867 -2.486 -3.447; H -1.386 -2.905 1.669; H -3.156 -2.893 1.329; H -1.333 -2.871 -3.067; H -2.284 -1.455 -2.508; H -0.882 -3.443 -0.610; H -2.631 -3.462 -1.043"}}}, "doubts": ["Some of these results are doubtful; see the notes after them."], "notes_on_the_results": {"doubts": ["Free Cd(C8H18O4)(hfac)2 has 2 modes under 15 cm⁻¹ in size. Unless it's only a group's turning, such a mode swings too far in the harmonic model, and each may overstate the pressure two to four times."]}, "run_times": ["r²SCAN single point on a molecule, to choose its spin, in VASP (59 atoms): 107 s on 16 vCPUs (AMD EPYC).", "rev-vdW-DF2 relaxation of a crystal and its cell in VASP (236 atoms): 4,453 s on 32 vCPUs (Intel Xeon).", "rev-vdW-DF2 force constants of a crystal by finite differences in VASP, 18 runs (236 atoms): 2,336 to 4,973 s each on 32 vCPUs (AMD EPYC, Intel Xeon).", "phonons and free energies from the force constants, in Phonopy (236 atoms): 12 s on 4 vCPUs (Intel Xeon).", "single points on a crystal, up to r²SCAN+rVV10, in VASP (236 atoms): 1,330 s on 32 vCPUs (AMD EPYC).", "single points on a crystal, up to PBE0, in VASP (236 atoms): 7,098 s on 32 vCPUs (AMD EPYC).", "rev-vdW-DF2 single point on a molecule in its crystal's shape, in VASP (59 atoms): 312 s on 16 vCPUs (Intel Xeon).", "a search of a molecule's shapes, with the learned potential OrbMol-v2 (59 atoms): 335 s on 8 vCPUs (AMD EPYC).", "rev-vdW-DF2 relaxation of a molecule in VASP, 2 runs (59 atoms): 1,568 to 3,023 s each on 16 vCPUs (AMD EPYC).", "rev-vdW-DF2 force constants of a molecule by finite differences in VASP, 12 runs (59 atoms): 2,091 to 3,718 s each on 16 vCPUs (AMD EPYC, Intel Xeon).", "single points on a molecule, up to r²SCAN+rVV10, in VASP (59 atoms): 821 s on 16 vCPUs (Intel Xeon).", "single points on a molecule, up to PBE0, in VASP (59 atoms): 2,116 s on 16 vCPUs (AMD EPYC)."]}